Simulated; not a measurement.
{"formula": "NiSbAs", "space_group": "P2/m", "property": "Mössbauer parameters", "of": {"nucleus": "121Sb"}, "method": {"name": "r²SCAN", "program": "dft", "known_error": "In our tests its isomer shifts missed 16 measured ones by 0.5 mm/s on average, and its quadrupole couplings missed 83 measured ones of various elements, three of them Sb's, by 10% in the median."}, "notes": ["The parameters are for atoms at rest. Velocities are for the γ ray of 37.13 keV. The coupling is eQVzz, for the ground level's tabulated quadrupole moment Q of −543 mb (Stone, IAEA, INDC(NDS)-0833, 2021).", "The isomer shift is against InSb, from the density at the nucleus by a straight line that is fitted to the measured shifts of 16 sites. In our tests that line put InSb itself at +0.47 mm/s, and not at zero. How well it ranks similar crystals hasn't been tested.", "Spin–orbit coupling is left out, which can move the gradients at and beside Sb. In our tests it moved some heavy elements' by next to nothing, and Bi's in Bi₂Se₃ by over half.", "Where the asymmetry is near 1, the signs and Vzz's axis say little."], "caution": "The crystal's structure or ground state is in some doubt; see the notes after the results.", "structure": {"cell": {"a": 4.965, "b": 3.727, "c": 6.082, "beta": 92.82}, "sites": [["Ni", "1a", 0, 0, 0], ["Ni", "1h", 0.5, 0.5, 0.5], ["Sb", "2m", 0.2236, 0, 0.6481], ["As", "2n", 0.2939, 0.5, 0.1256]], "relaxed_in": "r²SCAN", "starting_structure": "a calculated one from the Open Quantum Materials Database"}, "values": {"sites": {"Sb": {"isomer_shift_mm_per_s": -0.71, "quadrupole_coupling_mm_per_s": -5.29, "Vzz_1e21_V_per_m2": 12.1, "asymmetry": 0.83, "Vzz_axis": "at 87° to its shortest bond (to Ni)"}}}, "ground_state": {"method": "r²SCAN", "program": "dft", "energy_above_hull_meV_per_atom": 61, "magnetic_order": "none"}, "notes_on_the_results": {"notes": ["By Löwdin's projections, Sb's valence shell holds 1.71 s and 3.30 p electrons, of which the p orbital along the axis of Vzz holds 0.99 electrons, and the two across it 1.15 each on average. These counts move charge from anions to cations, so they compare only between sites with like neighbours, and to about 0.03 electron. In our tests an imbalance of under 0.2 electron followed the gradient poorly. In a few test crystals an s electron was worth about −19 mm/s of shift, and a p electron +1.", "The remaining notes are on the crystal's structure and ground state.", "Another structure of this formula, one from Alexandria in space group Pmn2_1, lies 50 meV per atom below the crystal."]}, "run_times": {"this_property": ["r²SCAN single point with electric field gradients, 2 runs (6 atoms): 34 s (1,638 k-points) and 2.3 min (3,366 k-points) on 16 vCPUs (Intel Xeon).", "r²SCAN single point (6 atoms, 756 k-points): 73 s on 4 vCPUs (Intel Xeon).", "Together these used 50 vCPU-minutes."]}}